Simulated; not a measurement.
{"formula": "MoP4", "space_group": "C2/c", "property": "phonon-limited electrical resistivity", "method": {"name": "An attempt at harmonic phonons and their coupling to the electrons by linear response in r²SCAN, without spin–orbit coupling, and then at the Boltzmann equation, whose result our own script scales to the converged plasma energy", "program": "dft"}, "notes": ["The DFT code relaxed the crystal again in r²SCAN, where its volume is the same. Linear response gave its harmonic phonons and their coupling to the electrons, on a mesh that stands for a supercell 11 Å wide. The electrons' smearing of 0.4 eV, with which the phonons were calculated, can hide a weak charge-density wave. For the sums over the Fermi surface, the phonons and their coupling were interpolated onto a much denser mesh.", "The remaining notes are on the crystal's structure and ground state.", "The measured crystal that matches it was made under high pressure, and may be only metastable at normal pressure."], "caution": "Some of these results are doubtful; see the notes after them.", "structure": {"cell": {"a": 5.324, "b": 11.167, "c": 5.861, "beta": 110.8}, "sites": [["Mo", "4e", 0, 0.0595, 0.25], ["P", "8f", 0.222, 0.2769, 0.811], ["P", "8f", 0.2207, 0.4064, 0.3164]], "relaxed_in": "r²SCAN", "starting_structure": "a measured one from the Crystallography Open Database"}, "values": {"resistivity_300K_microohm_cm": null}, "ground_state": {"method": "r²SCAN", "program": "dft", "energy_above_hull_meV_per_atom": 0, "magnetic_order": "none"}, "notes_on_the_results": {"notes": ["No value is given. It is a semimetal or a poor metal, with a plasma energy of 0.9 eV in r²SCAN, whose few carriers depend too much on the functional and the mesh.", "The run's numbers follow all the same. They may be far off.", "By the Boltzmann equation, phonons give a perfect crystal 58.6 μΩ cm at 300 K, as the inverse of its mean conductivity. Its principal values are 42.3 along b, 58.2 at 49° to a and 96.6 at 29° to c.", "Carriers, in r²SCAN: a plasma energy of 0.95 eV, 0.05 states per eV per atom at the Fermi level, and a root mean square speed of 0.32 × 10⁶ m/s. The plasma energy is a root mean square over directions. Its principal values are 0.816 at 29° to a, 0.998 at 49° to c and 1.01 at 1° to b.", "Scattering: λ = 0.06, and λ_tr = 0.06 with each collision counted by how much it turns the current. Half of λ_tr comes from phonons under 35.4 meV. The lifetime, by Drude's formula, is 93.4 fs.", "In μΩ cm, the resistivity is 1207 λ_tr over the square of the plasma energy in eV, times 0.84 for how fully 300 K excites the phonons, and times 0.87 for the rest: the current favours the states that scatter least, and the bands change within kT of the Fermi level. With only the temperature and the phonons' excitation changed, as in Ziman's formula, it rises by 0.444% per K at 300 K, and falls to 3.73 μΩ cm at 77 K, where that formula errs high. Half of the resistivity at 77 K comes from phonons under 23.6 meV.", "The mean free path, weighted by the current, is 36.1 nm. A square wire 8 nm wide along b, the best of three directions at right angles, would have 173 μΩ cm, if its walls scatter every electron diffusely. Wires in other directions may differ: in our two tests on cubic metals, they gave up to 7% more in NiAl, and about twice as much in ReO₃.", "By Drude's formula, the resistivity is scaled from the plasma energy on the Fermi surface's mesh to the converged one. The mean free path isn't scaled, and its change with the mesh isn't given. With an eighth of the points on the mesh for the Fermi surface, the resistivity comes out 1% lower, and the wire's differs by 1%. The full mesh's density of states is within 3% of the converged one. The phonons' own mesh wasn't refined. At q = (0, 1, 0), q = (0, 1, 0.5), q = (0.5, 0.5, 0) and q = (0.5, 0.5, −0.5) in the reciprocal axes of the cell that is given, where a distortion would double the primitive cell, the phonons are merely interpolated, so an instability there could be missed."], "on_the_method": {"known_error": "In our tests it gave 0.35 to 1.6 times the measured resistivities of 37 compounds, and typically 0.85 times. Those runs had passed the checks that this one failed."}}, "run_times": {"this_property": ["r²SCAN single point (10 atoms, 60 k-points): 10 s on 4 vCPUs (Intel Xeon).", "r²SCAN single point (10 atoms, 600 k-points): 14 s on 16 vCPUs (Intel Xeon).", "r²SCAN relaxation, 2 runs (10 atoms): 5 s (240 k-points, 3 steps) and 9 s (108 k-points, 4 steps) on 16 vCPUs.", "r²SCAN DFPT electron–phonon coupling with its ground state, Boltzmann resistivity and Eliashberg equations (10 atoms, 270 k-points, 10-point q-mesh, 5,120-point fine k- and q-mesh): 4.4 h on 60 vCPUs (Intel Xeon).", "Together these used 267 vCPU-hours."]}}